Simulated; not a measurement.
{"formula": "Gd3YO6", "space_group": "R-3", "property": "surface energy and band edges", "of": {"face": "(2 1 -3 4)", "termination": "GdO2, with Gd at 0.14 Å beneath it as cut"}, "method": {"name": "r²SCAN on a slab, with HSE06 for the band edges that are marked so", "program": "dft", "known_error": "Magnets with a gap are untested, and on ten faces of other crystals ionisation energies were on average 0.8 eV too low in r²SCAN and 0.4 eV off in HSE06, and up to 1.7 and 1.1 too low."}, "notes": ["The slab was started in the crystal's magnetic order, and no other was tried at the face.", "The band edges are the crystal's own, and leave out the face's states in the gap.", "The moments are sizes, for each element's outermost atoms, however deep those lie. Each is within a sphere whose radius is about 0.4 of its atom's shortest bond, so a change in that bond at the face changes the value by that alone.", "The cut breaks 10.9 Gd–O (2.25 to 2.40 Å) and 2.7 Y–O (2.24 to 2.27 Å) bonds per nm², for the two new faces together.", "The slab's atoms weren't shaken in DFT, so any distortion that orders the orbitals at the face may have been missed. In our tests with a U on six faces whose ions have a choice of orbitals, shaking lowered two surface energies, by 12 and 23%.", "The slab is bare and stoichiometric. A learned potential (PET-OMat, with Tb for Gd) chose its cut and starting positions, from which r²SCAN relaxed it, with its middle held. A reconstruction may have been missed.", "The remaining notes are on the crystal's structure and ground state.", "The gap in r²SCAN is typically 20 to 30% too narrow, by our tests.", "r²SCAN can choose the wrong magnetic order, or give one to a crystal that really has none."], "structure": {"cell": {"a": 9.727, "c": 11.405}, "sites": [["Gd", "18f", 0.0386, 0.2658, 0.2096], ["Y", "3a", 0, 0, 0], ["Y", "3b", 0, 0, 0.5], ["O", "18f", 0.0279, 0.1868, 0.8719], ["O", "18f", 0.0269, 0.2168, 0.4036]], "relaxed_in": "r²SCAN", "starting_structure": "a calculated one from the Materials Project", "slab": {"atoms": 160, "thickness_A": 17.0, "surface_cell": {"a": 6.78, "b": 21.63, "gamma": 89.0}}}, "values": {"surface_energy_J_per_m2": 1.24, "ionisation_energy_eV": 5.12, "electron_affinity_eV": 0.77, "ionisation_energy_hse06_eV": 5.83, "electron_affinity_hse06_eV": 0.32, "gap_at_face_eV": 2.73, "filled_surface_states_above_valence_top_eV": 0.57, "empty_surface_states_below_conduction_bottom_eV": 1.05, "tensile_surface_stress_averaged_over_directions_N_per_m": 0.1, "outer_atoms_move_out_from_slab_middle_A": {"O": -0.11, "Gd": -0.23}, "moment_within_spheres_of_topmost_atoms_μB": {"Gd": 6.77}, "their_moment_within_spheres_in_the_crystal_μB": {"Gd": 6.84}}, "ground_state": {"method": "r²SCAN", "program": "dft", "energy_above_hull_meV_per_atom": 15, "magnetic_order": "antiferromagnetic"}, "run_times": {"this_property": ["The learned potential PET-OMat, first guess at the structure, which DFT may not use (20 atoms): 9 s on 4 vCPUs (AMD EPYC).", "The learned potential PET-OMat, screening and relaxations of candidate slabs, 7 runs: from 12 s (at most 96 atoms) to 3.2 min (at most 96 atoms, 12 faces) on 16 vCPUs, summing to 13 min.", "r²SCAN relaxation in a fixed cell, 2 runs (spin-polarised, cell with vacuum, 7 steps): 4.1 min (100 atoms, 3 k-points) and 8.5 min (120 atoms, 4 k-points) on 16 vCPUs (AMD EPYC).", "r²SCAN single point, 2 runs (spin-polarised, cell with vacuum): 83 s (100 atoms, 3 k-points) and 3.5 min (120 atoms, 4 k-points) on 16 vCPUs (AMD EPYC).", "r²SCAN single point, 2 runs (20 atoms, spin-polarised): 37 s (36 k-points) and 73 s (56 k-points) on 4 vCPUs.", "r²SCAN relaxation in a fixed cell, 3 runs (spin-polarised, cell with vacuum): from 2.3 min (80 atoms, 4 k-points, 5 steps) to 8.8 min (160 atoms, 3 k-points, 7 steps) on 16 vCPUs (AMD EPYC), summing to 15 min.", "r²SCAN relaxation in a fixed cell (180 atoms, 4 k-points, spin-polarised, cell with vacuum, 5 steps): 5.7 min on 32 vCPUs (AMD EPYC).", "r²SCAN single point, 12 runs (spin-polarised): from 50 s (40 atoms, 36 k-points) to 11 min (120 atoms, 9 k-points, cell with vacuum) on 16 vCPUs (AMD EPYC), summing to 53 min.", "r²SCAN single point (20 atoms, 36 k-points, spin-polarised): 46 s on 4 vCPUs (AMD EPYC).", "r²SCAN single point with band energies, 3 runs (spin-polarised, cell with vacuum): from 10 min (120 atoms, 9 k-points, bands at 14 k-points) to 21 min (180 atoms, 4 k-points, bands at 14 k-points) on 16 vCPUs (AMD EPYC), summing to 44 min.", "r²SCAN single point with band energies (20 atoms, 3×3×3 k-mesh, bands at 1 k-point, spin-polarised): 23 s on 4 vCPUs (AMD EPYC).", "HSE06 single point with band energies (20 atoms, 3×3×3 k-mesh, bands at 1 k-point, spin-polarised): 65 s on 16 vCPUs (AMD EPYC).", "HSE06 single point, 3 runs (spin-polarised, cell with vacuum): from 7.0 min (100 atoms, 2 k-points) to 13 min (120 atoms, 2 k-points) on 16 vCPUs (AMD EPYC), summing to 29 min.", "Together these used 49 vCPU-hours.", "These runs were for 4 cuts of its faces together."]}}